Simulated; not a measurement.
{"material": "amorphous Al₀.₉Er₀.₁O₁.₅ on GaN", "family": "amorphous insulators on GaN and silicon carbide", "design": {"channel": "GaN", "host": "Al", "guest": "Er", "share": 0.1, "nitrogen": 0}, "what": "one periodic stack of amorphous Al₀.₉Er₀.₁O₁.₅ and GaN(0001), with two interfaces", "formula": "Al45Er5Ga120H18N120O84", "method": "Quenched from the melt with the learned potential PET-MAD, and partly relaxed in r²SCAN (our DFT code) with the channel's inner planes held. The barriers use this stack's line-up, HSE06 edges for the channel, and dielectric-dependent PBE0 edges for the vibrating glass. The channel is two mirrored halves, whose backs are capped with hydrogen and face each other across a gap.", "check_against_measurements": {"summary": "Barriers for holes were compared with 18 photoemission values from three groups, mostly of simple oxides on GaN. A change of insulator within one group's values was 0.63 eV off, against 1.03 eV for predicting no change, but among the metal oxides alone it was hardly better than predicting no change. Barriers for electrons failed the same check (1.6 eV off, no better than no change), and oxynitrides, the interface's own dipole and the other properties are unchecked.", "properties": {"barrier for holes": {"bar": "missed, with an error in a change of 0.63 eV, where 0.5 was allowed and predicting no change gives 1.03", "least_change_taken_as_resolved": "0.65 eV"}}, "failed": {"barrier for electrons": "an error in a change of 1.63 eV, against a bar of 0.50 and 1.60 for predicting no change"}}, "known_limit": "Against 12 measured cases on GaN and SiC, ten of this method's conduction edges were within about 0.8 eV, as often high as low. MgO's was about 3 eV too low, and that of an oxide of Al and Ti 1.5 eV too high. So a change in the barrier for electrons between insulators was no better than predicting none. Where our DFT code holds a lanthanide's 4f shell in the core, it uses pslibrary's PAW files with an added f projector. That projector was set by agreement with VASP, so a repeat in VASP isn't wholly independent.", "caveats": ["The learned potential treated Er as Y. DFT has Er with its 4f shell in the core, so the edges leave out any 4f levels.", "By our own rule, a cell is partly crystallised if its cations' strongest Bragg peak is over half a perfect crystal's. Glassy ones have 0.15 to 0.4 of it, and some lie between.", "The hybrid's gaps of these glasses can miss those of real films by about 2 eV either way. Silica's is 9.9 eV against a measured 8.9 (Afanas'ev and Stesmans, 2000), and MgO's barriers on GaN are 2.3 eV for holes and 0.1 for electrons, against a measured 1.2 and 2.8 (Supardan and colleagues, 2019)."], "against_photoemission": "This very pair wasn't compared. In the check's Al₂O₃ on GaN, the insulator's conduction edge over the channel's valence edge is 0.13 eV above the median of 3 series of measurements (whose values span 0.8 eV), and the barrier for holes is within 0.1 eV of the median of 2 series of measurements (whose values span 0.8 eV). This design may miss by another amount.", "quench_ps": 13.8, "partly_crystallised": false, "strongest_bragg_peak_of_the_cations": 0.166, "barriers_ev": {"electrons": 2.719, "holes": 1.279}, "r2scan_gap_at_one_k_point_ev": 1.614, "largest_force_left_ev_angstrom": 0.125, "structure_from_learned_potential": {"lattice_angstrom": [[9.567, 5.524, 0.0], [-9.567, 5.524, 0.0], [0.0, 0.0, 46.121]], "sites_fractional": [["Ga", 0.0026, 0.503, 0.6088], ["Ga", 0.1576, 0.8275, 0.6077], ["Ga", 0.0001, 0.9928, 0.6074], ["Ga", 0.1663, 0.327, 0.6072], ["Ga", 0.3256, 0.6616, 0.6076], ["Ga", 0.3401, 0.1604, 0.6064], ["Ga", 0.4996, 0.4964, 0.6105], ["Ga", 0.658, 0.8229, 0.6095], ["Ga", 0.4964, 0.9865, 0.6079], ["Ga", 0.6715, 0.3302, 0.6078], ["Ga", 0.8246, 0.6656, 0.6104], ["Ga", 0.8351, 0.1633, 0.6089], ["N", 0.1619, 0.6645, 0.5931], ["N", 0.3312, 0.9907, 0.5945], ["N", 0.1698, 0.1605, 0.5939], ["N", 0.3317, 0.4957, 0.5953], ["N", 0.4957, 0.8255, 0.5935], ["N", 0.5046, 0.3316, 0.5943], ["N", 0.6597, 0.6598, 0.5943], ["N", 0.8298, 0.994, 0.5959], ["N", 0.6653, 0.1582, 0.5949], ["N", 0.8332, 0.5011, 0.5958], ["N", 0.9918, 0.8263, 0.5934], ["N", 0.0006, 0.3325, 0.5949], ["Ga", 0.166, 0.6663, 0.5515], ["Ga", 0.3329, 0.9983, 0.5519], ["Ga", 0.167, 0.1657, 0.5517], ["Ga", 0.334, 0.4999, 0.5525], ["Ga", 0.4998, 0.8324, 0.5518], ["Ga", 0.5011, 0.3342, 0.5521], ["Ga", 0.6659, 0.6656, 0.5524], ["Ga", 0.8323, 0.9988, 0.5527], ["Ga", 0.6665, 0.1654, 0.5522], ["Ga", 0.8337, 0.5012, 0.5527], ["Ga", 0.9985, 0.832, 0.5518], ["Ga", 0.0001, 0.3337, 0.5522], ["N", 0.0, 0.5, 0.5382], ["N", 0.1667, 0.8333, 0.5382], ["N", 0.0, 0.0, 0.5382], ["N", 0.1667, 0.3333, 0.5382], ["N", 0.3333, 0.6667, 0.5382], ["N", 0.3333, 0.1667, 0.5382], ["N", 0.5, 0.5, 0.5382], ["N", 0.6667, 0.8333, 0.5382], ["N", 0.5, 0.0, 0.5382], ["N", 0.6667, 0.3333, 0.5382], ["N", 0.8333, 0.6667, 0.5382], ["N", 0.8333, 0.1667, 0.5382], ["Ga", 0.0, 0.5, 0.4957], ["Ga", 0.1667, 0.8333, 0.4957], ["Ga", 0.0, 0.0, 0.4957], ["Ga", 0.1667, 0.3333, 0.4957], ["Ga", 0.3333, 0.6667, 0.4957], ["Ga", 0.3333, 0.1667, 0.4957], ["Ga", 0.5, 0.5, 0.4957], ["Ga", 0.6667, 0.8333, 0.4957], ["Ga", 0.5, 0.0, 0.4957], ["Ga", 0.6667, 0.3333, 0.4957], ["Ga", 0.8333, 0.6667, 0.4957], ["Ga", 0.8333, 0.1667, 0.4957], ["N", 0.1667, 0.6667, 0.4818], ["N", 0.3333, 1.0, 0.4818], ["N", 0.1667, 0.1667, 0.4818], ["N", 0.3333, 0.5, 0.4818], ["N", 0.5, 0.8333, 0.4818], ["N", 0.5, 0.3333, 0.4818], ["N", 0.6667, 0.6667, 0.4818], ["N", 0.8333, 1.0, 0.4818], ["N", 0.6667, 0.1667, 0.4818], ["N", 0.8333, 0.5, 0.4818], ["N", 0.0, 0.8333, 0.4818], ["N", 1.0, 0.3333, 0.4818], ["Ga", 0.1667, 0.6667, 0.4394], ["Ga", 0.3333, 1.0, 0.4394], ["Ga", 0.1667, 0.1667, 0.4394], ["Ga", 0.3333, 0.5, 0.4394], ["Ga", 0.5, 0.8333, 0.4394], ["Ga", 0.5, 0.3333, 0.4394], ["Ga", 0.6667, 0.6667, 0.4394], ["Ga", 0.8333, 1.0, 0.4394], ["Ga", 0.6667, 0.1667, 0.4394], ["Ga", 0.8333, 0.5, 0.4394], ["Ga", 0.0, 0.8333, 0.4394], ["Ga", 1.0, 0.3333, 0.4394], ["N", 0.0, 0.5, 0.4255], ["N", 0.1667, 0.8333, 0.4255], ["N", 0.0, 0.0, 0.4255], ["N", 0.1667, 0.3333, 0.4255], ["N", 0.3333, 0.6667, 0.4255], ["N", 0.3333, 0.1667, 0.4255], ["N", 0.5, 0.5, 0.4255], ["N", 0.6667, 0.8333, 0.4255], ["N", 0.5, 0.0, 0.4255], ["N", 0.6667, 0.3333, 0.4255], ["N", 0.8333, 0.6667, 0.4255], ["N", 0.8333, 0.1667, 0.4255], ["Ga", 0.0, 0.5, 0.3831], ["Ga", 0.1667, 0.8333, 0.3831], ["Ga", 0.0, 0.0, 0.3831], ["Ga", 0.1667, 0.3333, 0.3831], ["Ga", 0.3333, 0.6667, 0.3831], ["Ga", 0.3333, 0.1667, 0.3831], ["Ga", 0.5, 0.5, 0.3831], ["Ga", 0.6667, 0.8333, 0.3831], ["Ga", 0.5, 0.0, 0.3831], ["Ga", 0.6667, 0.3333, 0.3831], ["Ga", 0.8333, 0.6667, 0.3831], ["Ga", 0.8333, 0.1667, 0.3831], ["N", 0.1667, 0.6667, 0.3692], ["N", 0.3333, 1.0, 0.3692], ["N", 0.1667, 0.1667, 0.3692], ["N", 0.3333, 0.5, 0.3692], ["N", 0.5, 0.8333, 0.3692], ["N", 0.5, 0.3333, 0.3692], ["N", 0.6667, 0.6667, 0.3692], ["N", 0.8333, 1.0, 0.3692], ["N", 0.6667, 0.1667, 0.3692], ["N", 0.8333, 0.5, 0.3692], ["N", 0.0, 0.8333, 0.3692], ["N", 1.0, 0.3333, 0.3692], ["H", 0.3333, 1.0, 0.3471], ["H", 0.1667, 0.1667, 0.3471], ["H", 0.3333, 0.5, 0.3471], ["H", 0.5, 0.8333, 0.3471], ["H", 0.6667, 0.6667, 0.3471], ["H", 0.6667, 0.1667, 0.3471], ["H", 0.8333, 0.5, 0.3471], ["H", 0.0, 0.8333, 0.3471], ["H", 1.0, 0.3333, 0.3471], ["Ga", 0.009, 0.5069, 0.9995], ["Ga", 0.1699, 0.8336, 0.9994], ["Ga", 0.0064, 0.0023, 0.0027], ["Ga", 0.1744, 0.3368, 0.9996], ["Ga", 0.3379, 0.6699, 0.002], ["Ga", 0.3349, 0.1655, 0.9974], ["Ga", 0.4995, 0.5024, 0.9996], ["Ga", 0.6705, 0.8328, 0.0006], ["Ga", 0.5043, 0.0069, 0.9989], ["Ga", 0.6769, 0.3377, 0.002], ["Ga", 0.8341, 0.6656, 0.0015], ["Ga", 0.8385, 0.168, 0.0017], ["N", 0.1719, 0.6712, 0.0147], ["N", 0.3363, 0.0011, 0.0134], ["N", 0.1725, 0.1688, 0.0141], ["N", 0.3386, 0.504, 0.0155], ["N", 0.5073, 0.8405, 0.0128], ["N", 0.5033, 0.3344, 0.0112], ["N", 0.6675, 0.6662, 0.0143], ["N", 0.8373, 0.0005, 0.0142], ["N", 0.672, 0.1683, 0.0147], ["N", 0.841, 0.5043, 0.0152], ["N", 0.0019, 0.8324, 0.0138], ["N", 0.0047, 0.3366, 0.0128], ["Ga", 0.167, 0.6674, 0.0566], ["Ga", 0.3337, 0.0003, 0.0557], ["Ga", 0.1684, 0.1678, 0.0563], ["Ga", 0.3341, 0.5003, 0.0569], ["Ga", 0.5011, 0.8349, 0.056], ["Ga", 0.4996, 0.3331, 0.0554], ["Ga", 0.6663, 0.6662, 0.0566], ["Ga", 0.8336, 0.9999, 0.0568], ["Ga", 0.6669, 0.1662, 0.0568], ["Ga", 0.8349, 0.5007, 0.0569], ["Ga", 0.0006, 0.8328, 0.0565], ["Ga", 0.0013, 0.3345, 0.0559], ["N", 0.0, 0.5, 0.0702], ["N", 0.1667, 0.8333, 0.0702], ["N", 0.0, 0.0, 0.0702], ["N", 0.1667, 0.3333, 0.0702], ["N", 0.3333, 0.6667, 0.0702], ["N", 0.3333, 0.1667, 0.0702], ["N", 0.5, 0.5, 0.0702], ["N", 0.6667, 0.8333, 0.0702], ["N", 0.5, 0.0, 0.0702], ["N", 0.6667, 0.3333, 0.0702], ["N", 0.8333, 0.6667, 0.0702], ["N", 0.8333, 0.1667, 0.0702], ["Ga", 0.0, 0.5, 0.1126], ["Ga", 0.1667, 0.8333, 0.1126], ["Ga", 0.0, 0.0, 0.1126], ["Ga", 0.1667, 0.3333, 0.1126], ["Ga", 0.3333, 0.6667, 0.1126], ["Ga", 0.3333, 0.1667, 0.1126], ["Ga", 0.5, 0.5, 0.1126], ["Ga", 0.6667, 0.8333, 0.1126], ["Ga", 0.5, 0.0, 0.1126], ["Ga", 0.6667, 0.3333, 0.1126], ["Ga", 0.8333, 0.6667, 0.1126], ["Ga", 0.8333, 0.1667, 0.1126], ["N", 0.1667, 0.6667, 0.1265], ["N", 0.3333, 1.0, 0.1265], ["N", 0.1667, 0.1667, 0.1265], ["N", 0.3333, 0.5, 0.1265], ["N", 0.5, 0.8333, 0.1265], ["N", 0.5, 0.3333, 0.1265], ["N", 0.6667, 0.6667, 0.1265], ["N", 0.8333, 1.0, 0.1265], ["N", 0.6667, 0.1667, 0.1265], ["N", 0.8333, 0.5, 0.1265], ["N", 0.0, 0.8333, 0.1265], ["N", 1.0, 0.3333, 0.1265], ["Ga", 0.1667, 0.6667, 0.1689], ["Ga", 0.3333, 1.0, 0.1689], ["Ga", 0.1667, 0.1667, 0.1689], ["Ga", 0.3333, 0.5, 0.1689], ["Ga", 0.5, 0.8333, 0.1689], ["Ga", 0.5, 0.3333, 0.1689], ["Ga", 0.6667, 0.6667, 0.1689], ["Ga", 0.8333, 1.0, 0.1689], ["Ga", 0.6667, 0.1667, 0.1689], ["Ga", 0.8333, 0.5, 0.1689], ["Ga", 0.0, 0.8333, 0.1689], ["Ga", 1.0, 0.3333, 0.1689], ["N", 0.0, 0.5, 0.1828], ["N", 0.1667, 0.8333, 0.1828], ["N", 0.0, 0.0, 0.1828], ["N", 0.1667, 0.3333, 0.1828], ["N", 0.3333, 0.6667, 0.1828], ["N", 0.3333, 0.1667, 0.1828], ["N", 0.5, 0.5, 0.1828], ["N", 0.6667, 0.8333, 0.1828], ["N", 0.5, 0.0, 0.1828], ["N", 0.6667, 0.3333, 0.1828], ["N", 0.8333, 0.6667, 0.1828], ["N", 0.8333, 0.1667, 0.1828], ["Ga", 0.0, 0.5, 0.2252], ["Ga", 0.1667, 0.8333, 0.2252], ["Ga", 0.0, 0.0, 0.2252], ["Ga", 0.1667, 0.3333, 0.2252], ["Ga", 0.3333, 0.6667, 0.2252], ["Ga", 0.3333, 0.1667, 0.2252], ["Ga", 0.5, 0.5, 0.2252], ["Ga", 0.6667, 0.8333, 0.2252], ["Ga", 0.5, 0.0, 0.2252], ["Ga", 0.6667, 0.3333, 0.2252], ["Ga", 0.8333, 0.6667, 0.2252], ["Ga", 0.8333, 0.1667, 0.2252], ["N", 0.1667, 0.6667, 0.2391], ["N", 0.3333, 1.0, 0.2391], ["N", 0.1667, 0.1667, 0.2391], ["N", 0.3333, 0.5, 0.2391], ["N", 0.5, 0.8333, 0.2391], ["N", 0.5, 0.3333, 0.2391], ["N", 0.6667, 0.6667, 0.2391], ["N", 0.8333, 1.0, 0.2391], ["N", 0.6667, 0.1667, 0.2391], ["N", 0.8333, 0.5, 0.2391], ["N", 0.0, 0.8333, 0.2391], ["N", 1.0, 0.3333, 0.2391], ["H", 0.3333, 1.0, 0.2612], ["H", 0.1667, 0.1667, 0.2612], ["H", 0.3333, 0.5, 0.2612], ["H", 0.5, 0.8333, 0.2612], ["H", 0.6667, 0.6667, 0.2612], ["H", 0.6667, 0.1667, 0.2612], ["H", 0.8333, 0.5, 0.2612], ["H", 0.0, 0.8333, 0.2612], ["H", 1.0, 0.3333, 0.2612], ["O", 0.1913, 0.0258, 0.7866], ["O", 0.0238, 0.1378, 0.7], ["O", 0.7121, 0.4489, 0.741], ["O", 0.9355, 0.9497, 0.7505], ["O", 0.9361, 0.2428, 0.757], ["O", 0.6107, 0.7768, 0.7541], ["Al", 0.8652, 0.3417, 0.6645], ["O", 0.7955, 0.6241, 0.9614], ["O", 0.4303, 0.6505, 0.8184], ["O", 0.6939, 0.2958, 0.6476], ["Al", 0.7419, 0.603, 0.8668], ["O", 0.609, 0.8384, 0.876], ["O", 0.3648, 0.1301, 0.8662], ["O", 0.4941, 0.9795, 0.6498], ["Al", 0.7392, 0.3622, 0.8891], ["Al", 0.3884, 0.7818, 0.8146], ["Al", 0.946, 0.2674, 0.7932], ["O", 0.4132, 0.1635, 0.7379], ["Al", 0.854, 0.511, 0.9466], ["O", 0.0138, 0.5239, 0.7512], ["O", 0.0176, 0.5502, 0.9603], ["O", 0.8156, 0.1284, 0.9601], ["Al", 0.5863, 0.8713, 0.727], ["O", 0.2774, 0.7645, 0.6923], ["O", 0.9912, 0.4404, 0.8064], ["Al", 0.3077, 0.4713, 0.8228], ["O", 0.8139, 0.334, 0.8577], ["Al", 0.333, 0.5109, 0.9459], ["O", 0.7389, 0.3455, 0.9637], ["O", 0.2887, 0.6535, 0.7511], ["O", 0.891, 0.8976, 0.8166], ["O", 0.0261, 0.1644, 0.8035], ["Al", 0.4892, 0.8897, 0.8768], ["O", 0.1611, 0.8171, 0.7475], ["O", 0.9783, 0.7324, 0.7942], ["O", 0.3682, 0.8503, 0.8481], ["O", 0.3388, 0.345, 0.8932], ["Er", 0.9271, 0.6562, 0.7382], ["O", 0.6397, 0.1789, 0.7611], ["O", 0.3317, 0.661, 0.9626], ["O", 0.2141, 0.3567, 0.9621], ["Al", 0.7482, 0.8284, 0.8885], ["Al", 0.9661, 0.0568, 0.834], ["O", 0.4126, 0.3871, 0.8304], ["O", 0.2955, 0.6818, 0.6456], ["Al", 0.6976, 0.184, 0.9474], ["O", 0.5548, 0.9036, 0.8001], ["O", 0.9992, 0.7076, 0.6928], ["Al", 0.4421, 0.7973, 0.667], ["Er", 0.2117, 0.6947, 0.9302], ["Al", 0.5298, 0.1064, 0.7299], ["O", 0.2002, 0.4319, 0.8521], ["O", 0.5295, 0.7637, 0.6962], ["O", 0.0516, 0.2864, 0.9038], ["O", 0.3888, 0.8843, 0.9075], ["Al", 0.9537, 0.7791, 0.8314], ["Al", 0.6023, 0.0746, 0.7923], ["O", 0.7394, 0.0185, 0.719], ["O", 0.6016, 0.7883, 0.6476], ["O", 0.4849, 0.3205, 0.7829], ["O", 0.1701, 0.2812, 0.647], ["Al", 0.4321, 0.3292, 0.8654], ["Al", 0.5804, 0.4666, 0.8086], ["Al", 0.2834, 0.7843, 0.7302], ["Al", 0.1724, 0.0099, 0.8715], ["Al", 0.2154, 0.402, 0.8883], ["Al", 0.0567, 0.0676, 0.7744], ["O", 0.221, 0.4579, 0.7871], ["O", 0.8921, 0.3601, 0.7005], ["Al", 0.1457, 0.9876, 0.9459], ["O", 0.8849, 0.1954, 0.6495], ["O", 0.7997, 0.6959, 0.6492], ["O", 0.5306, 0.0584, 0.9599], ["O", 0.6176, 0.4098, 0.8747], ["O", 0.3864, 0.1767, 0.647], ["Al", 0.5279, 0.1484, 0.6605], ["O", 0.1079, 0.8085, 0.6462], ["O", 0.859, 0.7939, 0.8674], ["O", 0.6866, 0.6675, 0.9072], ["O", 0.8487, 0.8606, 0.6916], ["O", 0.0006, 0.5075, 0.6497], ["Al", 0.7481, 0.1591, 0.8479], ["Al", 0.1357, 0.5684, 0.781], ["Al", 0.1801, 0.2547, 0.7184], ["O", 0.2785, 0.5487, 0.9128], ["O", 0.504, 0.5431, 0.959], ["O", 0.3084, 0.1283, 0.958], ["Al", 0.3331, 0.3021, 0.6587], ["O", 0.458, 0.0789, 0.8071], ["Al", 0.6486, 0.3402, 0.7708], ["O", 0.6573, 0.6125, 0.708], ["O", 0.3156, 0.2801, 0.6955], ["O", 0.6442, 0.5943, 0.7795], ["O", 0.0046, 0.9924, 0.6479], ["Al", 0.2909, 0.497, 0.7501], ["O", 0.4613, 0.9262, 0.7339], ["O", 0.852, 0.5053, 0.9097], ["O", 0.1313, 0.8936, 0.8434], ["O", 0.1791, 0.9858, 0.9092], ["O", 0.7702, 0.1676, 0.81], ["O", 0.0767, 0.0934, 0.8647], ["Al", 0.1526, 0.8457, 0.7852], ["Er", 0.5379, 0.377, 0.7094], ["Al", 0.1261, 0.6844, 0.6685], ["O", 0.4286, 0.4746, 0.7398], ["Al", 0.97, 0.131, 0.8879], ["O", 0.0038, 0.0002, 0.9612], ["Al", 0.3338, 0.1774, 0.7688], ["O", 0.1974, 0.2064, 0.7539], ["O", 0.2265, 0.7393, 0.7985], ["Al", 0.5957, 0.6183, 0.7442], ["Al", 0.6741, 0.7318, 0.6778], ["O", 0.7118, 0.8294, 0.9601], ["O", 0.7149, 0.4085, 0.806], ["Er", 0.4186, 0.0867, 0.9198], ["O", 0.4779, 0.4615, 0.6499], ["Al", 0.4154, 0.0315, 0.8423], ["Al", 0.9843, 0.3713, 0.731], ["Er", 0.6622, 0.773, 0.803], ["Al", 0.8792, 0.9908, 0.7184], ["O", 0.1598, 0.4009, 0.7239], ["Al", 0.8664, 0.4594, 0.8272], ["O", 0.6568, 0.2135, 0.9124], ["O", 0.5671, 0.1881, 0.6963], ["Al", 0.959, 0.8149, 0.6677], ["O", 0.6568, 0.6083, 0.8346], ["O", 0.1624, 0.8442, 0.9591], ["O", 0.8886, 0.6024, 0.8476], ["O", 0.8575, 0.9844, 0.9102], ["Al", 0.6709, 0.6606, 0.9442], ["O", 0.5777, 0.0696, 0.8616], ["Al", 0.8499, 0.9946, 0.9477], ["Al", 0.0077, 0.1437, 0.6621], ["O", 0.859, 0.0958, 0.8572]]}, "structure_after_r2scan": {"lattice_angstrom": [[9.567, 5.524, 0.0], [-9.567, 5.524, 0.0], [0.0, 0.0, 46.121]], "sites_fractional": [["Ga", 0.0014, 0.5044, 0.6091], ["Ga", 0.1565, 0.8284, 0.6082], ["Ga", 0.9991, 0.9946, 0.6077], ["Ga", 0.1654, 0.329, 0.6071], ["Ga", 0.3257, 0.664, 0.6079], ["Ga", 0.3384, 0.1625, 0.6068], ["Ga", 0.4984, 0.4976, 0.6102], ["Ga", 0.6567, 0.8241, 0.6101], ["Ga", 0.4958, 0.9894, 0.6087], ["Ga", 0.6701, 0.3315, 0.608], ["Ga", 0.824, 0.6678, 0.6104], ["Ga", 0.8338, 0.1649, 0.6089], ["N", 0.1608, 0.6657, 0.5932], ["N", 0.3302, 0.9926, 0.595], ["N", 0.1689, 0.1622, 0.5939], ["N", 0.3306, 0.4975, 0.5951], ["N", 0.4955, 0.8283, 0.5937], ["N", 0.5036, 0.3324, 0.5943], ["N", 0.6588, 0.6617, 0.5943], ["N", 0.8289, 0.9955, 0.596], ["N", 0.6645, 0.1599, 0.595], ["N", 0.8322, 0.5022, 0.5958], ["N", 0.9918, 0.8286, 0.5934], ["N", 0.9996, 0.334, 0.5949], ["Ga", 0.1658, 0.6666, 0.5518], ["Ga", 0.3328, 0.9984, 0.5523], ["Ga", 0.167, 0.1658, 0.5518], ["Ga", 0.3338, 0.5003, 0.5526], ["Ga", 0.4998, 0.8329, 0.5521], ["Ga", 0.5011, 0.3343, 0.5522], ["Ga", 0.6657, 0.666, 0.5526], ["Ga", 0.832, 0.9988, 0.5529], ["Ga", 0.6663, 0.1654, 0.5524], ["Ga", 0.8335, 0.5015, 0.5529], ["Ga", 0.9985, 0.8323, 0.5519], ["Ga", 0.0001, 0.3341, 0.5523], ["N", 0.0, 0.5, 0.5382], ["N", 0.1667, 0.8333, 0.5382], ["N", 0.0, 0.0, 0.5382], ["N", 0.1667, 0.3333, 0.5382], ["N", 0.3333, 0.6667, 0.5382], ["N", 0.3333, 0.1667, 0.5382], ["N", 0.5, 0.5, 0.5382], ["N", 0.6667, 0.8333, 0.5382], ["N", 0.5, 0.0, 0.5382], ["N", 0.6667, 0.3333, 0.5382], ["N", 0.8333, 0.6667, 0.5382], ["N", 0.8333, 0.1667, 0.5382], ["Ga", 0.0, 0.5, 0.4957], ["Ga", 0.1667, 0.8333, 0.4957], ["Ga", 0.0, 0.0, 0.4957], ["Ga", 0.1667, 0.3333, 0.4957], ["Ga", 0.3333, 0.6667, 0.4957], ["Ga", 0.3333, 0.1667, 0.4957], ["Ga", 0.5, 0.5, 0.4957], ["Ga", 0.6667, 0.8333, 0.4957], ["Ga", 0.5, 0.0, 0.4957], ["Ga", 0.6667, 0.3333, 0.4957], ["Ga", 0.8333, 0.6667, 0.4957], ["Ga", 0.8333, 0.1667, 0.4957], ["N", 0.1667, 0.6667, 0.4818], ["N", 0.3333, 1.0, 0.4818], ["N", 0.1667, 0.1667, 0.4818], ["N", 0.3333, 0.5, 0.4818], ["N", 0.5, 0.8333, 0.4818], ["N", 0.5, 0.3333, 0.4818], ["N", 0.6667, 0.6667, 0.4818], ["N", 0.8333, 1.0, 0.4818], ["N", 0.6667, 0.1667, 0.4818], ["N", 0.8333, 0.5, 0.4818], ["N", 0.0, 0.8333, 0.4818], ["N", 1.0, 0.3333, 0.4818], ["Ga", 0.1667, 0.6667, 0.4394], ["Ga", 0.3333, 1.0, 0.4394], ["Ga", 0.1667, 0.1667, 0.4394], ["Ga", 0.3333, 0.5, 0.4394], ["Ga", 0.5, 0.8333, 0.4394], ["Ga", 0.5, 0.3333, 0.4394], ["Ga", 0.6667, 0.6667, 0.4394], ["Ga", 0.8333, 1.0, 0.4394], ["Ga", 0.6667, 0.1667, 0.4394], ["Ga", 0.8333, 0.5, 0.4394], ["Ga", 0.0, 0.8333, 0.4394], ["Ga", 1.0, 0.3333, 0.4394], ["N", 0.0, 0.5, 0.4255], ["N", 0.1667, 0.8333, 0.4255], ["N", 0.0, 0.0, 0.4255], ["N", 0.1667, 0.3333, 0.4255], ["N", 0.3333, 0.6667, 0.4255], ["N", 0.3333, 0.1667, 0.4255], ["N", 0.5, 0.5, 0.4255], ["N", 0.6667, 0.8333, 0.4255], ["N", 0.5, 0.0, 0.4255], ["N", 0.6667, 0.3333, 0.4255], ["N", 0.8333, 0.6667, 0.4255], ["N", 0.8333, 0.1667, 0.4255], ["Ga", 0.0, 0.5, 0.3831], ["Ga", 0.1667, 0.8333, 0.3831], ["Ga", 0.0, 0.0, 0.3831], ["Ga", 0.1667, 0.3333, 0.3831], ["Ga", 0.3333, 0.6667, 0.3831], ["Ga", 0.3333, 0.1667, 0.3831], ["Ga", 0.5, 0.5, 0.3831], ["Ga", 0.6667, 0.8333, 0.3831], ["Ga", 0.5, 0.0, 0.3831], ["Ga", 0.6667, 0.3333, 0.3831], ["Ga", 0.8333, 0.6667, 0.3831], ["Ga", 0.8333, 0.1667, 0.3831], ["N", 0.1667, 0.6667, 0.3692], ["N", 0.3333, 1.0, 0.3692], ["N", 0.1667, 0.1667, 0.3692], ["N", 0.3333, 0.5, 0.3692], ["N", 0.5, 0.8333, 0.3692], ["N", 0.5, 0.3333, 0.3692], ["N", 0.6667, 0.6667, 0.3692], ["N", 0.8333, 1.0, 0.3692], ["N", 0.6667, 0.1667, 0.3692], ["N", 0.8333, 0.5, 0.3692], ["N", 0.0, 0.8333, 0.3692], ["N", 1.0, 0.3333, 0.3692], ["H", 0.3333, 1.0, 0.3471], ["H", 0.1667, 0.1667, 0.3471], ["H", 0.3333, 0.5, 0.3471], ["H", 0.5, 0.8333, 0.3471], ["H", 0.6667, 0.6667, 0.3471], ["H", 0.6667, 0.1667, 0.3471], ["H", 0.8333, 0.5, 0.3471], ["H", 0.0, 0.8333, 0.3471], ["H", 1.0, 0.3333, 0.3471], ["Ga", 0.0078, 0.509, 0.999], ["Ga", 0.1679, 0.8351, 0.9991], ["Ga", 0.0038, 0.0039, 0.0025], ["Ga", 0.1727, 0.338, 0.999], ["Ga", 0.3362, 0.6711, 0.0017], ["Ga", 0.3333, 0.1668, 0.9972], ["Ga", 0.4974, 0.5039, 0.9992], ["Ga", 0.6686, 0.8342, 0.0005], ["Ga", 0.5024, 0.0084, 0.9985], ["Ga", 0.6756, 0.3399, 0.0019], ["Ga", 0.8319, 0.6672, 0.0014], ["Ga", 0.8358, 0.1699, 0.0013], ["N", 0.1706, 0.6728, 0.0146], ["N", 0.3349, 0.0023, 0.0134], ["N", 0.1707, 0.1701, 0.014], ["N", 0.3371, 0.505, 0.0153], ["N", 0.5059, 0.8418, 0.0128], ["N", 0.5021, 0.3362, 0.0112], ["N", 0.6656, 0.6675, 0.0144], ["N", 0.8353, 0.0025, 0.0142], ["N", 0.6701, 0.1701, 0.0147], ["N", 0.8401, 0.5065, 0.0151], ["N", 0.9998, 0.8341, 0.0138], ["N", 0.0031, 0.3379, 0.0125], ["Ga", 0.1668, 0.6676, 0.0564], ["Ga", 0.3335, 0.0003, 0.0556], ["Ga", 0.1683, 0.168, 0.0561], ["Ga", 0.3338, 0.5005, 0.0566], ["Ga", 0.5007, 0.8351, 0.0558], ["Ga", 0.4993, 0.3334, 0.0553], ["Ga", 0.666, 0.6662, 0.0565], ["Ga", 0.8335, 0.0003, 0.0567], ["Ga", 0.6665, 0.1663, 0.0566], ["Ga", 0.8349, 0.501, 0.0568], ["Ga", 0.0004, 0.8329, 0.0563], ["Ga", 0.0011, 0.3348, 0.0556], ["N", 0.0, 0.5, 0.0702], ["N", 0.1667, 0.8333, 0.0702], ["N", 0.0, 0.0, 0.0702], ["N", 0.1667, 0.3333, 0.0702], ["N", 0.3333, 0.6667, 0.0702], ["N", 0.3333, 0.1667, 0.0702], ["N", 0.5, 0.5, 0.0702], ["N", 0.6667, 0.8333, 0.0702], ["N", 0.5, 0.0, 0.0702], ["N", 0.6667, 0.3333, 0.0702], ["N", 0.8333, 0.6667, 0.0702], ["N", 0.8333, 0.1667, 0.0702], ["Ga", 0.0, 0.5, 0.1126], ["Ga", 0.1667, 0.8333, 0.1126], ["Ga", 0.0, 0.0, 0.1126], ["Ga", 0.1667, 0.3333, 0.1126], ["Ga", 0.3333, 0.6667, 0.1126], ["Ga", 0.3333, 0.1667, 0.1126], ["Ga", 0.5, 0.5, 0.1126], ["Ga", 0.6667, 0.8333, 0.1126], ["Ga", 0.5, 0.0, 0.1126], ["Ga", 0.6667, 0.3333, 0.1126], ["Ga", 0.8333, 0.6667, 0.1126], ["Ga", 0.8333, 0.1667, 0.1126], ["N", 0.1667, 0.6667, 0.1265], ["N", 0.3333, 1.0, 0.1265], ["N", 0.1667, 0.1667, 0.1265], ["N", 0.3333, 0.5, 0.1265], ["N", 0.5, 0.8333, 0.1265], ["N", 0.5, 0.3333, 0.1265], ["N", 0.6667, 0.6667, 0.1265], ["N", 0.8333, 1.0, 0.1265], ["N", 0.6667, 0.1667, 0.1265], ["N", 0.8333, 0.5, 0.1265], ["N", 0.0, 0.8333, 0.1265], ["N", 1.0, 0.3333, 0.1265], ["Ga", 0.1667, 0.6667, 0.1689], ["Ga", 0.3333, 1.0, 0.1689], ["Ga", 0.1667, 0.1667, 0.1689], ["Ga", 0.3333, 0.5, 0.1689], ["Ga", 0.5, 0.8333, 0.1689], ["Ga", 0.5, 0.3333, 0.1689], ["Ga", 0.6667, 0.6667, 0.1689], ["Ga", 0.8333, 1.0, 0.1689], ["Ga", 0.6667, 0.1667, 0.1689], ["Ga", 0.8333, 0.5, 0.1689], ["Ga", 0.0, 0.8333, 0.1689], ["Ga", 1.0, 0.3333, 0.1689], ["N", 0.0, 0.5, 0.1828], ["N", 0.1667, 0.8333, 0.1828], ["N", 0.0, 0.0, 0.1828], ["N", 0.1667, 0.3333, 0.1828], ["N", 0.3333, 0.6667, 0.1828], ["N", 0.3333, 0.1667, 0.1828], ["N", 0.5, 0.5, 0.1828], ["N", 0.6667, 0.8333, 0.1828], ["N", 0.5, 0.0, 0.1828], ["N", 0.6667, 0.3333, 0.1828], ["N", 0.8333, 0.6667, 0.1828], ["N", 0.8333, 0.1667, 0.1828], ["Ga", 0.0, 0.5, 0.2252], ["Ga", 0.1667, 0.8333, 0.2252], ["Ga", 0.0, 0.0, 0.2252], ["Ga", 0.1667, 0.3333, 0.2252], ["Ga", 0.3333, 0.6667, 0.2252], ["Ga", 0.3333, 0.1667, 0.2252], ["Ga", 0.5, 0.5, 0.2252], ["Ga", 0.6667, 0.8333, 0.2252], ["Ga", 0.5, 0.0, 0.2252], ["Ga", 0.6667, 0.3333, 0.2252], ["Ga", 0.8333, 0.6667, 0.2252], ["Ga", 0.8333, 0.1667, 0.2252], ["N", 0.1667, 0.6667, 0.2391], ["N", 0.3333, 1.0, 0.2391], ["N", 0.1667, 0.1667, 0.2391], ["N", 0.3333, 0.5, 0.2391], ["N", 0.5, 0.8333, 0.2391], ["N", 0.5, 0.3333, 0.2391], ["N", 0.6667, 0.6667, 0.2391], ["N", 0.8333, 1.0, 0.2391], ["N", 0.6667, 0.1667, 0.2391], ["N", 0.8333, 0.5, 0.2391], ["N", 0.0, 0.8333, 0.2391], ["N", 1.0, 0.3333, 0.2391], ["H", 0.3333, 1.0, 0.2612], ["H", 0.1667, 0.1667, 0.2612], ["H", 0.3333, 0.5, 0.2612], ["H", 0.5, 0.8333, 0.2612], ["H", 0.6667, 0.6667, 0.2612], ["H", 0.6667, 0.1667, 0.2612], ["H", 0.8333, 0.5, 0.2612], ["H", 0.0, 0.8333, 0.2612], ["H", 1.0, 0.3333, 0.2612], ["O", 0.1832, 0.0336, 0.7868], ["O", 0.0213, 0.143, 0.7], ["O", 0.7051, 0.4584, 0.7422], ["O", 0.9338, 0.958, 0.7502], ["O", 0.9245, 0.2512, 0.7579], ["O", 0.6068, 0.7871, 0.7548], ["Al", 0.862, 0.3437, 0.6648], ["O", 0.7924, 0.6271, 0.9614], ["O", 0.4206, 0.6584, 0.819], ["O", 0.6914, 0.2971, 0.6476], ["Al", 0.7341, 0.6117, 0.8669], ["O", 0.5972, 0.8411, 0.8777], ["O", 0.3575, 0.1381, 0.8672], ["O", 0.491, 0.9857, 0.6505], ["Al", 0.7282, 0.3681, 0.8894], ["Al", 0.3804, 0.7907, 0.8148], ["Al", 0.9365, 0.2745, 0.7941], ["O", 0.4043, 0.1735, 0.7386], ["Al", 0.8513, 0.5142, 0.9466], ["O", 0.0063, 0.5324, 0.7513], ["O", 0.016, 0.5552, 0.9601], ["O", 0.8092, 0.13, 0.96], ["Al", 0.583, 0.8823, 0.7278], ["O", 0.2697, 0.7665, 0.6927], ["O", 0.9817, 0.4484, 0.8069], ["Al", 0.2977, 0.4797, 0.8236], ["O", 0.8037, 0.3397, 0.8583], ["Al", 0.3293, 0.5146, 0.9453], ["O", 0.7369, 0.3483, 0.9638], ["O", 0.2814, 0.6605, 0.7518], ["O", 0.8776, 0.9009, 0.8166], ["O", 0.0148, 0.1694, 0.804], ["Al", 0.4786, 0.8933, 0.8773], ["O", 0.1534, 0.8235, 0.7474], ["O", 0.9703, 0.74, 0.7941], ["O", 0.3595, 0.8573, 0.8485], ["O", 0.3293, 0.3539, 0.894], ["Er", 0.922, 0.6622, 0.7387], ["O", 0.6298, 0.187, 0.762], ["O", 0.3286, 0.6649, 0.9623], ["O", 0.2114, 0.3604, 0.9615], ["Al", 0.7395, 0.8339, 0.8889], ["Al", 0.9544, 0.0596, 0.8342], ["O", 0.4014, 0.394, 0.8315], ["O", 0.2955, 0.6881, 0.6455], ["Al", 0.6913, 0.1865, 0.947], ["O", 0.5474, 0.9106, 0.8003], ["O", 0.9914, 0.7092, 0.6934], ["Al", 0.4363, 0.8032, 0.6677], ["Er", 0.2093, 0.6995, 0.9305], ["Al", 0.5204, 0.116, 0.7307], ["O", 0.189, 0.4406, 0.8526], ["O", 0.5253, 0.7738, 0.6969], ["O", 0.0404, 0.2926, 0.9041], ["O", 0.3784, 0.8878, 0.9082], ["Al", 0.9454, 0.7865, 0.8313], ["Al", 0.5943, 0.082, 0.793], ["O", 0.7369, 0.0255, 0.7186], ["O", 0.5994, 0.793, 0.648], ["O", 0.4767, 0.3275, 0.7841], ["O", 0.1682, 0.2842, 0.6468], ["Al", 0.4232, 0.3375, 0.8664], ["Al", 0.5695, 0.4739, 0.8098], ["Al", 0.2773, 0.7907, 0.7306], ["Al", 0.1643, 0.0182, 0.8717], ["Al", 0.2043, 0.4079, 0.8886], ["Al", 0.0489, 0.0764, 0.7747], ["O", 0.2114, 0.4646, 0.788], ["O", 0.8867, 0.3641, 0.7007], ["Al", 0.1417, 0.9911, 0.9459], ["O", 0.8836, 0.1991, 0.6494], ["O", 0.7986, 0.7004, 0.6486], ["O", 0.525, 0.0613, 0.9598], ["O", 0.6091, 0.418, 0.875], ["O", 0.3834, 0.1815, 0.6474], ["Al", 0.5248, 0.1552, 0.6615], ["O", 0.1026, 0.809, 0.6465], ["O", 0.8512, 0.8025, 0.8677], ["O", 0.6804, 0.6723, 0.9073], ["O", 0.8435, 0.8645, 0.6916], ["O", 0.9975, 0.5098, 0.6499], ["Al", 0.7388, 0.1649, 0.8487], ["Al", 0.1271, 0.5761, 0.7817], ["Al", 0.1748, 0.2629, 0.7188], ["O", 0.2701, 0.555, 0.913], ["O", 0.5003, 0.5454, 0.9587], ["O", 0.3055, 0.1309, 0.9579], ["Al", 0.3317, 0.3082, 0.6593], ["O", 0.45, 0.0848, 0.8081], ["Al", 0.6416, 0.3495, 0.7721], ["O", 0.6467, 0.6181, 0.7086], ["O", 0.3121, 0.2916, 0.6961], ["O", 0.6305, 0.6006, 0.7807], ["O", 0.0017, 0.9957, 0.648], ["Al", 0.2823, 0.5033, 0.7512], ["O", 0.4553, 0.9355, 0.7337], ["O", 0.8439, 0.5094, 0.9099], ["O", 0.1222, 0.9016, 0.8438], ["O", 0.1738, 0.992, 0.9092], ["O", 0.761, 0.1759, 0.8109], ["O", 0.0689, 0.1021, 0.8648], ["Al", 0.1443, 0.8538, 0.7851], ["Er", 0.5291, 0.3852, 0.7118], ["Al", 0.1176, 0.6861, 0.6695], ["O", 0.4208, 0.4827, 0.7406], ["Al", 0.9613, 0.1371, 0.8881], ["O", 0.9995, 0.0032, 0.9612], ["Al", 0.3255, 0.187, 0.7697], ["O", 0.1905, 0.2168, 0.7547], ["O", 0.2186, 0.7483, 0.7987], ["Al", 0.5882, 0.6269, 0.7451], ["Al", 0.6671, 0.7387, 0.6789], ["O", 0.7086, 0.832, 0.9603], ["O", 0.7063, 0.4178, 0.8072], ["Er", 0.4113, 0.0884, 0.9202], ["O", 0.4753, 0.4658, 0.6493], ["Al", 0.4076, 0.0391, 0.8433], ["Al", 0.9759, 0.378, 0.7317], ["Er", 0.6499, 0.7773, 0.8036], ["Al", 0.8755, 0.996, 0.7183], ["O", 0.1516, 0.4075, 0.7247], ["Al", 0.8574, 0.4663, 0.8281], ["O", 0.6448, 0.2186, 0.9128], ["O", 0.5591, 0.2006, 0.6971], ["Al", 0.9532, 0.8172, 0.6681], ["O", 0.6461, 0.6171, 0.8354], ["O", 0.1596, 0.8477, 0.9589], ["O", 0.8805, 0.6108, 0.8479], ["O", 0.8508, 0.9894, 0.9104], ["Al", 0.6677, 0.6637, 0.9442], ["O", 0.5685, 0.0741, 0.8628], ["Al", 0.8454, 0.9975, 0.9477], ["Al", 0.0064, 0.1477, 0.6623], ["O", 0.8473, 0.0984, 0.8578]]}, "definitions": "The barrier for holes is the channel's valence edge less the insulator's, and that for electrons is the insulator's conduction edge less the channel's. By our own rule, the glass's valence edge passes over one filled level for every 20 anions, which in oxides usually puts it 0.2 to 0.7 eV under the highest, and with nitrogen can put it further. Its conduction edge passes over up to as many empty levels that are spread over fewer than ten atoms.", "run_times": ["r²SCAN and HSE06 on the channel's crystal in our DFT code (4 atoms): 11 s on 16 vCPUs (Intel Xeon).", "melt, quench and vibrations of the glass with PET-MAD, 6 runs (120 atoms): 1,157 to 2,822 s each on 4 vCPUs (AMD EPYC, Intel Xeon).", "r²SCAN relaxation of the glass in our DFT code, 6 runs (120 atoms): 134 to 721 s each on 16 vCPUs (AMD EPYC, Intel Xeon).", "levels of the glass in our DFT code, once with HSE06 and twice with dielectric-dependent PBE0, 6 runs (120 atoms): 161 to 387 s each on 16 vCPUs (AMD EPYC, Intel Xeon).", "melt and quench of the insulator on the channel with PET-MAD, 10 runs (302 atoms): 884 to 2,356 s each on 16 vCPUs (AMD EPYC, Intel Xeon).", "r²SCAN relaxation of the stack in our DFT code, 10 runs (392 atoms): 350 to 906 s each on 16 vCPUs (Intel Xeon)."]}